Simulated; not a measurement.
{"formula": "Ba2CaWN4", "space_group": "Fddd", "property": "infrared spectrum", "method": {"name": "r²SCAN, from the harmonic vibrations at Γ and the Born charges", "program": "dft", "known_error": "In our tests of r²SCAN on 200 measured infrared and Raman lines of 41 crystals, half of the frequencies were within 1.6% and nine in ten within 7%, soft ones worst, but no intensity was compared with a measurement."}, "notes": ["By symmetry, the optical modes are 10Ag + 12B1g + 13B2g + 13B3g, seen in Raman spectra alone; 11B1u + 12B2u + 12B3u, seen in infrared spectra alone; and 10Au, seen in neither.", "Only a few kinds of bond are examined in naming a mode's motion, so it may also stretch others.", "The lines are at their harmonic, transverse frequencies. Stability away from Γ wasn't calculated. Intensities are areas, averaged over directions and for a mole of the formula as it's written. A relative one has the largest as 100, and is null where symmetry forbids the line. Brackets give the direction of the field that is absorbed. Only the main shares of the kinetic energy are given.", "The values leave out spin–orbit coupling.", "The remaining notes are on the crystal's structure and ground state.", "A real form can lie above another if it is made at high pressure or temperature. DFT can also misrank two forms, as r²SCAN puts rutile above anatase, and hcp Co above bcc.", "The gap in r²SCAN is typically 20 to 30% too narrow, by our tests."], "values": {"infrared_active_lines": 35, "strongest_line_cm-1": 710, "its_intensity_km_per_mol": 2361, "total_intensity_km_per_mol": 8427, "highest_polar_longitudinal_frequency_cm-1": 906, "lines": [{"frequency_cm-1": 49, "symmetry": "B2g", "relative_intensity": null, "raman_active": true, "kinetic_energy": "Ba 87%"}, {"frequency_cm-1": 53, "symmetry": "B2u (∥ b)", "relative_intensity": 0, "raman_active": false, "kinetic_energy": "Ba 98%"}, {"frequency_cm-1": 55, "symmetry": "B3g", "relative_intensity": null, "raman_active": true, "kinetic_energy": "Ba 38%, W 30%, N 20%"}, {"frequency_cm-1": 58, "symmetry": "B3u (∥ a)", "relative_intensity": 8, "raman_active": false, "kinetic_energy": "N 42%, Ba 32%, W 24%"}, {"frequency_cm-1": 60, "symmetry": "B1g", "relative_intensity": null, "raman_active": true, "kinetic_energy": "Ba 68%, N 19%"}, {"frequency_cm-1": 69, "symmetry": "B2g", "relative_intensity": null, "raman_active": true, "kinetic_energy": "Ba 98%"}, {"frequency_cm-1": 70, "symmetry": "B3g", "relative_intensity": null, "raman_active": true, "kinetic_energy": "Ba 79%"}, {"frequency_cm-1": 71, "symmetry": "B1u (∥ c)", "relative_intensity": 2, "raman_active": false, "kinetic_energy": "Ba 75%"}, {"frequency_cm-1": 72, "symmetry": "Au", "relative_intensity": null, "raman_active": false, "kinetic_energy": "Ba 68%, N 27%"}, {"frequency_cm-1": 74, "symmetry": "B2u (∥ b)", "relative_intensity": 0, "raman_active": false, "kinetic_energy": "Ba 95%"}, {"frequency_cm-1": 76, "symmetry": "B1g", "relative_intensity": null, "raman_active": true, "kinetic_energy": "Ba 93%"}, {"frequency_cm-1": 78, "symmetry": "B3u (∥ a)", "relative_intensity": 0, "raman_active": false, "kinetic_energy": "Ba 45%, N 43%"}, {"frequency_cm-1": 81, "symmetry": "B3g", "relative_intensity": null, "raman_active": true, "kinetic_energy": "Ba 63%, W 25%"}, {"frequency_cm-1": 83, "symmetry": "B3u (∥ a)", "relative_intensity": 0, "raman_active": false, "kinetic_energy": "Ba 92%"}, {"frequency_cm-1": 84, "symmetry": "B2g", "relative_intensity": null, "raman_active": true, "kinetic_energy": "Ba 77%, W 18%"}, {"frequency_cm-1": 87, "symmetry": "B1u (∥ c)", "relative_intensity": 2, "raman_active": false, "kinetic_energy": "W 49%, Ba 28%, N 23%", "motion": "shifts WN₄ groups"}, {"frequency_cm-1": 89, "symmetry": "B3g", "relative_intensity": null, "raman_active": true, "kinetic_energy": "N 44%, Ba 29%, W 25%"}, {"frequency_cm-1": 90, "symmetry": "Ag", "relative_intensity": null, "raman_active": true, "kinetic_energy": "Ba 97%"}, {"frequency_cm-1": 90, "symmetry": "B1u (∥ c)", "relative_intensity": 2, "raman_active": false, "kinetic_energy": "Ba 60%, W 21%"}, {"frequency_cm-1": 92, "symmetry": "B1g", "relative_intensity": null, "raman_active": true, "kinetic_energy": "Ba 76%, W 16%"}, {"frequency_cm-1": 95, "symmetry": "B2g", "relative_intensity": null, "raman_active": true, "kinetic_energy": "W 42%, Ba 30%, N 16%"}, {"frequency_cm-1": 96, "symmetry": "B2u (∥ b)", "relative_intensity": 0, "raman_active": false, "kinetic_energy": "Ba 87%"}, {"frequency_cm-1": 98, "symmetry": "Ag", "relative_intensity": null, "raman_active": true, "kinetic_energy": "Ba 79%, W 18%"}, {"frequency_cm-1": 102, "symmetry": "B3u (∥ a)", "relative_intensity": 3, "raman_active": false, "kinetic_energy": "Ba 69%, N 17%"}, {"frequency_cm-1": 108, "symmetry": "B1u (∥ c)", "relative_intensity": 6, "raman_active": false, "kinetic_energy": "Ba 76%"}, {"frequency_cm-1": 108, "symmetry": "Au", "relative_intensity": null, "raman_active": false, "kinetic_energy": "Ba 48%, W 43%"}, {"frequency_cm-1": 109, "symmetry": "B3g", "relative_intensity": null, "raman_active": true, "kinetic_energy": "W 28%, N 27%, Ca 24%"}, {"frequency_cm-1": 110, "symmetry": "B1g", "relative_intensity": null, "raman_active": true, "kinetic_energy": "Ba 40%, N 39%, W 21%"}, {"frequency_cm-1": 114, "symmetry": "B3u (∥ a)", "relative_intensity": 4, "raman_active": false, "kinetic_energy": "W 70%, N 21%", "motion": "shifts WN₄ groups"}, {"frequency_cm-1": 120, "symmetry": "B2u (∥ b)", "relative_intensity": 15, "raman_active": false, "kinetic_energy": "Ba 50%, W 33%, N 16%"}, {"frequency_cm-1": 121, "symmetry": "B1g", "relative_intensity": null, "raman_active": true, "kinetic_energy": "W 57%, N 21%, Ba 18%", "motion": "shifts WN₄ groups"}, {"frequency_cm-1": 123, "symmetry": "B2g", "relative_intensity": null, "raman_active": true, "kinetic_energy": "Ba 87%"}, {"frequency_cm-1": 129, "symmetry": "B3g", "relative_intensity": null, "raman_active": true, "kinetic_energy": "Ba 63%, N 21%"}, {"frequency_cm-1": 133, "symmetry": "Ag", "relative_intensity": null, "raman_active": true, "kinetic_energy": "W 62%, Ba 18%, N 18%", "motion": "shifts WN₄ groups"}, {"frequency_cm-1": 139, "symmetry": "Au", "relative_intensity": null, "raman_active": false, "kinetic_energy": "N 44%, Ba 29%, W 27%"}, {"frequency_cm-1": 143, "symmetry": "Au", "relative_intensity": null, "raman_active": false, "kinetic_energy": "Ba 53%, N 34%"}, {"frequency_cm-1": 147, "symmetry": "B3u (∥ a)", "relative_intensity": 0, "raman_active": false, "kinetic_energy": "N 73%, Ca 21%", "motion": "turns WN₄ groups"}, {"frequency_cm-1": 161, "symmetry": "B2g", "relative_intensity": null, "raman_active": true, "kinetic_energy": "N 57%, Ca 27%"}, {"frequency_cm-1": 164, "symmetry": "B1g", "relative_intensity": null, "raman_active": true, "kinetic_energy": "N 48%, W 48%"}, {"frequency_cm-1": 168, "symmetry": "B2u (∥ b)", "relative_intensity": 0, "raman_active": false, "kinetic_energy": "N 59%, Ca 25%, Ba 15%"}, {"frequency_cm-1": 170, "symmetry": "B1u (∥ c)", "relative_intensity": 0, "raman_active": false, "kinetic_energy": "N 81%", "motion": "turns WN₄ groups"}, {"frequency_cm-1": 181, "symmetry": "B3g", "relative_intensity": null, "raman_active": true, "kinetic_energy": "N 65%, W 18%, Ca 15%", "motion": "turns WN₄ groups"}, {"frequency_cm-1": 192, "symmetry": "B3u (∥ a)", "relative_intensity": 3, "raman_active": false, "kinetic_energy": "Ca 78%, N 20%"}, {"frequency_cm-1": 201, "symmetry": "B2u (∥ b)", "relative_intensity": 1, "raman_active": false, "kinetic_energy": "Ca 66%, N 30%"}, {"frequency_cm-1": 207, "symmetry": "B1u (∥ c)", "relative_intensity": 0, "raman_active": false, "kinetic_energy": "N 81%", "motion": "turns WN₄ groups"}, {"frequency_cm-1": 216, "symmetry": "Ag", "relative_intensity": null, "raman_active": true, "kinetic_energy": "N 65%, Ca 33%", "motion": "turns WN₄ groups"}, {"frequency_cm-1": 222, "symmetry": "B1g", "relative_intensity": null, "raman_active": true, "kinetic_energy": "N 77%, Ca 19%", "motion": "turns WN₄ groups"}, {"frequency_cm-1": 223, "symmetry": "B3g", "relative_intensity": null, "raman_active": true, "kinetic_energy": "Ca 75%, N 20%"}, {"frequency_cm-1": 228, "symmetry": "B2g", "relative_intensity": null, "raman_active": true, "kinetic_energy": "Ca 83%"}, {"frequency_cm-1": 244, "symmetry": "B2u (∥ b)", "relative_intensity": 0, "raman_active": false, "kinetic_energy": "Ca 78%"}, {"frequency_cm-1": 250, "symmetry": "B2g", "relative_intensity": null, "raman_active": true, "kinetic_energy": "Ca 50%, N 44%"}, {"frequency_cm-1": 260, "symmetry": "Au", "relative_intensity": null, "raman_active": false, "kinetic_energy": "Ca 85%"}, {"frequency_cm-1": 261, "symmetry": "B1g", "relative_intensity": null, "raman_active": true, "kinetic_energy": "Ca 68%, N 19%"}, {"frequency_cm-1": 269, "symmetry": "Ag", "relative_intensity": null, "raman_active": true, "kinetic_energy": "Ca 60%, N 38%"}, {"frequency_cm-1": 276, "symmetry": "B1u (∥ c)", "relative_intensity": 3, "raman_active": false, "kinetic_energy": "Ca 71%, W 16%"}, {"frequency_cm-1": 277, "symmetry": "B3g", "relative_intensity": null, "raman_active": true, "kinetic_energy": "Ca 51%, N 43%"}, {"frequency_cm-1": 284, "symmetry": "B3u (∥ a)", "relative_intensity": 5, "raman_active": false, "kinetic_energy": "Ca 65%, N 18%, W 16%"}, {"frequency_cm-1": 332, "symmetry": "B2u (∥ b)", "relative_intensity": 2, "raman_active": false, "kinetic_energy": "N 96%", "motion": "bends WN₄ groups"}, {"frequency_cm-1": 337, "symmetry": "B2g", "relative_intensity": null, "raman_active": true, "kinetic_energy": "N 86%", "motion": "bends WN₄ groups"}, {"frequency_cm-1": 338, "symmetry": "B1u (∥ c)", "relative_intensity": 4, "raman_active": false, "kinetic_energy": "N 83%", "motion": "bends WN₄ groups"}, {"frequency_cm-1": 343, "symmetry": "B2u (∥ b)", "relative_intensity": 7, "raman_active": false, "kinetic_energy": "N 84%", "motion": "bends WN₄ groups"}, {"frequency_cm-1": 344, "symmetry": "Ag", "relative_intensity": null, "raman_active": true, "kinetic_energy": "N 90%", "motion": "bends WN₄ groups"}, {"frequency_cm-1": 347, "symmetry": "B3u (∥ a)", "relative_intensity": 18, "raman_active": false, "kinetic_energy": "N 76%, W 17%", "motion": "bends WN₄ groups"}, {"frequency_cm-1": 360, "symmetry": "B2g", "relative_intensity": null, "raman_active": true, "kinetic_energy": "N 91%", "motion": "bends WN₄ groups"}, {"frequency_cm-1": 361, "symmetry": "B3g", "relative_intensity": null, "raman_active": true, "kinetic_energy": "N 79%, W 17%", "motion": "bends WN₄ groups"}, {"frequency_cm-1": 362, "symmetry": "B1g", "relative_intensity": null, "raman_active": true, "kinetic_energy": "N 91%", "motion": "bends WN₄ groups"}, {"frequency_cm-1": 373, "symmetry": "Ag", "relative_intensity": null, "raman_active": true, "kinetic_energy": "N 98%", "motion": "bends WN₄ groups"}, {"frequency_cm-1": 373, "symmetry": "B3u (∥ a)", "relative_intensity": 0, "raman_active": false, "kinetic_energy": "N 89%", "motion": "bends WN₄ groups"}, {"frequency_cm-1": 378, "symmetry": "B3g", "relative_intensity": null, "raman_active": true, "kinetic_energy": "N 82%", "motion": "bends WN₄ groups"}, {"frequency_cm-1": 379, "symmetry": "B2u (∥ b)", "relative_intensity": 4, "raman_active": false, "kinetic_energy": "N 95%", "motion": "bends WN₄ groups"}, {"frequency_cm-1": 380, "symmetry": "Au", "relative_intensity": null, "raman_active": false, "kinetic_energy": "N 90%", "motion": "bends WN₄ groups"}, {"frequency_cm-1": 386, "symmetry": "Au", "relative_intensity": null, "raman_active": false, "kinetic_energy": "N 94%", "motion": "bends WN₄ groups"}, {"frequency_cm-1": 386, "symmetry": "B2g", "relative_intensity": null, "raman_active": true, "kinetic_energy": "N 97%", "motion": "bends WN₄ groups"}, {"frequency_cm-1": 398, "symmetry": "B1u (∥ c)", "relative_intensity": 18, "raman_active": false, "kinetic_energy": "N 90%", "motion": "bends WN₄ groups"}, {"frequency_cm-1": 418, "symmetry": "B1g", "relative_intensity": null, "raman_active": true, "kinetic_energy": "N 91%", "motion": "bends WN₄ groups"}, {"frequency_cm-1": 433, "symmetry": "Ag", "relative_intensity": null, "raman_active": true, "kinetic_energy": "N 97%", "motion": "bends WN₄ groups"}, {"frequency_cm-1": 444, "symmetry": "Au", "relative_intensity": null, "raman_active": false, "kinetic_energy": "N 97%", "motion": "bends WN₄ groups"}, {"frequency_cm-1": 710, "symmetry": "B1u (∥ c)", "relative_intensity": 5, "raman_active": false, "kinetic_energy": "N 90%", "motion": "stretches W–N antisymmetrically"}, {"frequency_cm-1": 710, "symmetry": "B2u (∥ b)", "relative_intensity": 100, "raman_active": false, "kinetic_energy": "N 90%", "motion": "stretches W–N antisymmetrically"}, {"frequency_cm-1": 722, "symmetry": "B1g", "relative_intensity": null, "raman_active": true, "kinetic_energy": "N 90%", "motion": "stretches W–N antisymmetrically"}, {"frequency_cm-1": 725, "symmetry": "B3u (∥ a)", "relative_intensity": 33, "raman_active": false, "kinetic_energy": "N 91%", "motion": "stretches W–N antisymmetrically"}, {"frequency_cm-1": 730, "symmetry": "B3g", "relative_intensity": null, "raman_active": true, "kinetic_energy": "N 92%", "motion": "stretches W–N antisymmetrically"}, {"frequency_cm-1": 744, "symmetry": "B2g", "relative_intensity": null, "raman_active": true, "kinetic_energy": "N 91%", "motion": "stretches W–N antisymmetrically"}, {"frequency_cm-1": 745, "symmetry": "Ag", "relative_intensity": null, "raman_active": true, "kinetic_energy": "N 91%", "motion": "stretches W–N antisymmetrically"}, {"frequency_cm-1": 757, "symmetry": "B1u (∥ c)", "relative_intensity": 64, "raman_active": false, "kinetic_energy": "N 92%", "motion": "stretches W–N antisymmetrically"}, {"frequency_cm-1": 758, "symmetry": "B3u (∥ a)", "relative_intensity": 43, "raman_active": false, "kinetic_energy": "N 92%", "motion": "stretches W–N antisymmetrically"}, {"frequency_cm-1": 762, "symmetry": "Au", "relative_intensity": null, "raman_active": false, "kinetic_energy": "N 92%", "motion": "stretches W–N antisymmetrically"}, {"frequency_cm-1": 773, "symmetry": "B3g", "relative_intensity": null, "raman_active": true, "kinetic_energy": "N 92%", "motion": "stretches W–N antisymmetrically"}, {"frequency_cm-1": 799, "symmetry": "B1g", "relative_intensity": null, "raman_active": true, "kinetic_energy": "N 92%", "motion": "stretches W–N antisymmetrically"}, {"frequency_cm-1": 906, "symmetry": "B2u (∥ b)", "relative_intensity": 0, "raman_active": false, "kinetic_energy": "N 100%", "motion": "stretches W–N symmetrically"}, {"frequency_cm-1": 907, "symmetry": "B2g", "relative_intensity": null, "raman_active": true, "kinetic_energy": "N 100%", "motion": "stretches W–N symmetrically"}, {"frequency_cm-1": 909, "symmetry": "Ag", "relative_intensity": null, "raman_active": true, "kinetic_energy": "N 100%", "motion": "stretches W–N symmetrically"}, {"frequency_cm-1": 910, "symmetry": "Au", "relative_intensity": null, "raman_active": false, "kinetic_energy": "N 100%", "motion": "stretches W–N symmetrically"}]}, "structure": {"origin_choice": 2, "cell": {"a": 10.842, "b": 11.998, "c": 17.967}, "sites": [["Ba", "16e", 0.3049, 0.125, 0.125], ["Ba", "16g", 0.125, 0.125, 0.5133], ["Ca", "16g", 0.125, 0.125, 0.2859], ["W", "16f", 0.125, 0.3825, 0.125], ["N", "32h", 0.0147, 0.0261, 0.3828], ["N", "32h", 0.1163, 0.2919, 0.2093]], "relaxed_in": "r²SCAN", "starting_structure": "a measured one from the Crystallography Open Database"}, "ground_state": {"method": "r²SCAN", "program": "dft", "energy_above_hull_meV_per_atom": 12, "magnetic_order": "none"}, "notes_on_the_results": {"notes": ["The Born charges, as means over directions and each element's atoms, are 2.83 for Ba, 2.36 for Ca, 2.79 for W and −2.70 for N. A line's dipole needn't follow from the mean Born charges, since their principal values run from 2.15 to 3.57 for Ba and from −4.73 to −1.64 for N.", "The remaining notes are on the crystal's structure and ground state.", "The crystal lies 12 meV per atom above another structure of this formula, one built by analogy with a form of Ba₂CaMoN₄, in space group Pbca."]}, "run_times": {"this_property": ["r²SCAN DFPT Γ-point phonons, permittivity and Born charges with their ground state (32 atoms, 32 k-points, further k-points of its own for the field's response): 2.7 min on 16 vCPUs (AMD EPYC).", "r²SCAN DFPT Γ-point phonons with their ground state (32 atoms, 96 k-points): 4.8 min on 16 vCPUs (AMD EPYC).", "Together these used 2.0 vCPU-hours."]}}